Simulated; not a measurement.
{"formula": "Ag0.9Cu0.1AlO2", "space_group": "R-3m", "property": "random alloy", "of": {"alloy": "Ag1-xCuxAlO2", "x": 0.1}, "method": {"name": "r²SCAN on a special quasirandom cell of 120 atoms, at 0 K and without the entropy of mixing; the gap is HSE06's without spin–orbit coupling, self-consistent on one k-point, plus what a dense mesh adds in the end members, and with degenerate band edges averaged", "program": "The DFT code, and icet 4.0 for the arrangement", "known_error": "In our tests on 80 compounds of Cu or Ag, HSE06 missed the measured gap by 0.35 eV on average, and was usually too narrow."}, "notes": ["In our tests two codes' mixing energies differed by up to 1.3 meV per atom, which here would be 0.06 eV in the interaction parameter.", "The cell holds only 3 Cu atoms, so it is a rough stand-in for a random alloy, above all for the bowing.", "The distances are means over each shared site's 2 nearest atoms.", "The formation energy is relative to fcc Ag, fcc Cu, fcc Al and O₂ molecules.", "r²SCAN binds monovalent Cu in oxides too weakly against divalent Cu and the metal, by about 0.1 eV for each Cu atom in our test against measurement. So it makes Cu₂O unstable against CuO and Cu, though the real one is stable.", "Coordinates of k are in the reciprocal axes of the conventional cell."], "structure": {"cell": {"a": 2.876, "c": 18.252}, "sites": [[{"Ag": 0.9, "Cu": 0.1}, "3a", 0, 0, 0], ["Al", "3b", 0, 0, 0.5], ["O", "6c", 0, 0, 0.1143]], "relaxed_in": "r²SCAN", "starting_structure": "one between the relaxed AgAlO2 and CuAlO2, both begun in the structure of AgAlO2, which is a calculated one from the Materials Cloud three-dimensional crystals database, as copied in the data set Massive Atomic Diversity"}, "values": {"band_gap_eV": 2.77, "band_gap_with_spin_orbit_eV": 2.76, "gap_type": "indirect", "valence_top_at": "zone-boundary point k = (0, 0.5, 1)", "conduction_bottom_at": "Γ", "least_direct_gap_at_the_points_calculated_eV": 4.11, "bowing_at_this_x_eV": 1.23, "end_members_gaps_in_this_structure_eV": {"AgAlO2": 2.8, "CuAlO2": 3.5}, "mixing_energy_meV_per_atom": 4.3, "interaction_parameter_eV_per_shared_site": 0.19, "formation_energy_eV_per_atom": -2.188, "density_g_per_cm3": 6.19, "volume_Å3_per_atom": 10.89, "volume_above_vegards_law_percent": 0.0, "mean_nearest_neighbour_distances_Å": {"Ag–O": 2.1, "Cu–O": 1.94}}, "ground_state": {"method": "r²SCAN", "program": "dft", "energy_above_hull_meV_per_atom": 10}, "notes_on_the_results": {"notes": ["The bowing is of the gap from zone-boundary point k = (0, 0.5, 1) to Γ, which is 2.81 eV in AgAlO2 and 3.55 in CuAlO2.", "Among measured and predicted phases the hull is of AgAlO2 (P6_3/mmc), Al2O3 (R-3c), CuO (C2/c) and Ag, and lies 6 meV per atom below the end members in this structure, from which the mixing energy is taken.", "The structure is the supercell's average, in AgAlO2's symmetry, and the atoms lie up to 0.15 Å from its sites. A learned potential took the relaxation's first steps, and DFT finished it."]}, "run_times": {"this_property": ["r²SCAN single point, 3 runs (4 atoms): from 5 s (1,024 k-points) to 6 s (240 k-points) on 4 vCPUs (AMD EPYC), summing to 17 s.", "r²SCAN relaxation (4 atoms, 256 k-points, 5 steps): 5 s on 4 vCPUs (AMD EPYC).", "r²SCAN single point with band energies, 2 runs (4 atoms, 256 k-points): 4 s (bands at 155 k-points) and 4 s (bands at 28 k-points) on 4 vCPUs (AMD EPYC).", "The learned potential PET-MAD, first guess at the structure, which DFT may not use (4 atoms): 14 s on 4 vCPUs (Intel Xeon).", "r²SCAN single point, 3 runs (4 atoms): from 3 s (240 k-points) to 4 s (1,323 k-points) on 4 vCPUs (AMD EPYC), summing to 11 s.", "r²SCAN relaxation (4 atoms, 256 k-points, 6 steps): 4 s on 4 vCPUs (AMD EPYC).", "r²SCAN relaxation (120 atoms, 2×2×2 k-mesh, 4 steps): 73 s on 16 vCPUs (Intel Xeon).", "r²SCAN single point with band energies, 4 runs (4 atoms): from 2 s (30 k-points, bands at 7 k-points) to 3 s (256 k-points, bands at 50 k-points) on 4 vCPUs (AMD EPYC), summing to 10 s.", "r²SCAN single point with band energies (120 atoms, 1 k-point, bands at 22 k-points): 2.7 min on 16 vCPUs (Intel Xeon).", "The learned potential PET-MAD, relaxations of the shaken end members, with the choice of their supercell (120 atoms): 45 s on 4 vCPUs (AMD EPYC).", "HSE06 single point with band energies, 4 runs (4 atoms, bands at 7 k-points): from 8 s (256 k-points) to 8 s (30 k-points) on 16 vCPUs (Intel Xeon), summing to 32 s.", "icet and the learned potential PET-MAD, search for a special quasirandom structure, and its relaxation to start DFT from (120 atoms): 32 s on 4 vCPUs (AMD EPYC).", "r²SCAN+SOC single point with band energies, 2 runs (4 atoms, 30 k-points, bands at 7 k-points): 3 s each on 4 vCPUs (AMD EPYC).", "HSE06 single point with unfolded bands (120 atoms, 1 k-point, bands at 6 k-points): 49 min on 16 vCPUs (Intel Xeon).", "Together these used 14 vCPU-hours.", "Its runs, timed or not, include those on its pure end members."]}}